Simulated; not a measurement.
{"formula": "GdPt", "space_group": "Pnma", "property": "plasma frequency and Fermi velocity", "method": {"name": "r²SCAN", "program": "The DFT code and BoltzTraP2 26.3.1", "known_error": "In our tests on 28 metals, its plasma frequencies missed the measured ones by 13% in the median and were mostly too high, most of all in the magnets Fe and FeSn, at 1.7 and 2.6 times the measured."}, "notes": ["BoltzTraP2 interpolated the bands from 200 irreducible k-points. The sums over the Fermi surface are at 300 K, without spin–orbit coupling. The plasma frequency is Drude's, unscreened. All electrons are taken to have one mean free path λ, which isn't calculated. Correlations that make electrons heavier are left out.", "These are the figures of the magnetic order that is given, and can change much with that order.", "The remaining notes are on the crystal's structure and ground state.", "r²SCAN can choose the wrong magnetic order in a metal."], "structure": {"cell": {"a": 7.174, "b": 4.492, "c": 5.612}, "sites": [["Gd", "4c", 0.1824, 0.25, 0.1408], ["Pt", "4c", 0.0442, 0.25, 0.6548]], "relaxed_in": "r²SCAN", "starting_structure": "a measured one from the Crystallography Open Database"}, "values": {"plasma_frequency_eV": 3.62, "rms_fermi_velocity_1e5_m_per_s": 4.64, "resistivity_times_mean_free_path_1e-16_ohm_m2": 18.5, "lowest_plasma_frequency_eV": 3.22, "highest_plasma_frequency_eV": 3.84, "resistivity_times_mean_free_path_along_best_axis_1e-16_ohm_m2": 16.1, "resistivity_times_mean_free_path_along_worst_axis_1e-16_ohm_m2": 23.7, "spin_polarisation_of_current_percent": 2}, "ground_state": {"method": "r²SCAN", "program": "dft", "energy_above_hull_meV_per_atom": 0, "magnetic_order": "ferromagnetic"}, "notes_on_the_results": {"notes": ["The plasma frequency is 3.84 eV along b, 3.78 along a and 3.22 along c, with a root mean square of 3.62.", "The resistivity times λ is 16.1 × 10⁻¹⁶ Ω m² along b, 17.4 along a and 23.7 along c, with a harmonic mean of 18.5.", "The mean plasma frequency is 2.59 eV for the majority spin and 2.53 eV for the minority spin, which add in squares. In these sums the two spins have 0.29 and 0.24 states per eV and atom, with root-mean-square velocities of 4.48 and 4.84 × 10⁵ m/s. With one relaxation time, the current's spin polarisation is 2%, in favour of the majority spin."]}, "run_times": {"this_property": ["r²SCAN single point with band energies, 3 runs (8 atoms, 480 k-points, spin-polarised): from 24 s (bands at 81 k-points) to 29 s (bands at 320 k-points) on 16 vCPUs (AMD EPYC), summing to 78 s.", "BoltzTraP2, band interpolation and Boltzmann transport, 2 runs (8 atoms, 9 bands): 6 s (81 irreducible k-points) and 7 s (200 irreducible k-points) on 4 vCPUs (Intel Xeon).", "Together these used 22 vCPU-minutes."]}}